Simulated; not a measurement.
{"formula": "TlWOCl4", "space_group": "C2/m", "property": "Bader charges", "method": {"name": "r²SCAN+U+rVV10 (U = 3 eV on W), with Bader's analysis of the density", "program": "our DFT code", "known_error": "In our tests on over 100 crystals, our DFT code's and VASP's mean charges of an element differed by 0.01 e in the median, and by about 0.3 e at most, in perchlorates, where our DFT code's match a calculation with all the electrons."}, "notes": ["A Bader charge is not an oxidation state: in a salt it's usually smaller, and in an alloy it also counts how the atoms share the space.", "Our own script averages the atoms' charges, and gives any maximum of the density on a bond between two like atoms of a non-metal or metalloid to those atoms.", "The values leave out spin–orbit coupling.", "The remaining notes are on the crystal's structure and ground state.", "The magnetic orders were compared without spin–orbit coupling, which is strong on W, and can change which is lowest.", "r²SCAN+U+rVV10 can choose the wrong magnetic order, or give one to a crystal that really has none.", "A U can give moments to a compound with one d electron that really has none, as it does the metal SrVO₃, and VO₂, whose ions really pair."], "caution": "The crystal's structure or ground state is in some doubt; see the notes after the results.", "structure": {"cell": {"a": 12.139, "b": 3.777, "c": 7.54, "beta": 109.38}, "sites": [["Tl", "2a", 0, 0, 0], ["W", "2d", 0, 0.5, 0.5], ["O", "2c", 0, 0, 0.5], ["Cl", "4i", 0.3501, 0, 0.2004], ["Cl", "4i", 0.3596, 0, 0.6559]], "relaxed_in": "r²SCAN+U+rVV10 (U = 3 eV on W)", "starting_structure": "a calculated one, made by putting other elements into a structure from the Materials Project or the Crystallography Open Database and relaxing it with the learned potential PET-OMat"}, "values": {"mean_charges_e": {"Tl": 0.76, "W": 2.6, "O": -1.12, "Cl": -0.56}, "mean_basin_volumes_Å3": {"Tl": 28.3, "W": 11.0, "O": 13.4, "Cl": 27.6}}, "ground_state": {"method": "r²SCAN+U+rVV10", "program": "our DFT code", "energy_above_hull_meV_per_atom": 0, "magnetic_order": "antiferromagnetic"}, "notes_on_the_results": {"notes": ["The remaining notes are on the crystal's structure and ground state.", "The gap in r²SCAN+U+rVV10 may be too narrow, but a U on Mo or W can also open a gap in a crystal that is really a metal."]}, "run_times": {"this_property": ["Our DFT code, r²SCAN+U+rVV10 single point with Bader charges (14 atoms, 120 k-points, spin-polarised): 21 s on 16 vCPUs (AMD EPYC)."]}}